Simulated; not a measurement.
{"formula": "BaRhIrB2", "space_group": "I-4m2", "property": "plasma frequency and Fermi velocity", "method": {"name": "r²SCAN", "program": "The DFT code and BoltzTraP2 26.3.1", "known_error": "In our tests on 28 metals, its plasma frequencies missed the measured ones by 13% in the median and were mostly too high, most of all in the magnets Fe and FeSn, at 1.7 and 2.6 times the measured."}, "notes": ["BoltzTraP2 interpolated the bands from 525 irreducible k-points. The sums over the Fermi surface are at 300 K, without spin–orbit coupling. The plasma frequency is Drude's, unscreened. All electrons are taken to have one mean free path λ, which isn't calculated. Correlations that make electrons heavier are left out."], "structure": {"cell": {"a": 3.925, "c": 11.448}, "sites": [["Ba", "2a", 0, 0, 0], ["Rh", "2c", 0, 0.5, 0.25], ["Ir", "2d", 0, 0.5, 0.75], ["B", "4e", 0, 0, 0.3169]], "relaxed_in": "r²SCAN", "starting_structure": "a calculated one from the Alexandria database"}, "values": {"plasma_frequency_eV": 2.74, "rms_fermi_velocity_1e5_m_per_s": 4.76, "resistivity_times_mean_free_path_1e-16_ohm_m2": 33.7, "lowest_plasma_frequency_eV": 2.25, "highest_plasma_frequency_eV": 2.95, "resistivity_times_mean_free_path_along_best_axis_1e-16_ohm_m2": 28.9, "resistivity_times_mean_free_path_along_worst_axis_1e-16_ohm_m2": 50.2}, "ground_state": {"method": "r²SCAN", "program": "dft", "energy_above_hull_meV_per_atom": 0, "magnetic_order": "none"}, "notes_on_the_results": {"notes": ["The plasma frequency is 2.95 eV in the ab plane and 2.25 along c, with a root mean square of 2.74. On their own k-mesh, these sums have 0.22 states per eV and atom at the Fermi level.", "The resistivity times λ is 28.9 × 10⁻¹⁶ Ω m² in the ab plane and 50.2 along c, with a harmonic mean of 33.7."]}, "run_times": {"this_property": ["r²SCAN single point with band energies, 4 runs (5 atoms, 512 k-points): from 12 s (bands at 87 k-points) to 26 s (bands at 320 k-points) on 4 vCPUs (AMD EPYC), summing to 84 s.", "r²SCAN single point with band energies (5 atoms, 512 k-points, bands at 525 k-points): 16 s on 16 vCPUs (AMD EPYC).", "BoltzTraP2, band interpolation and Boltzmann transport, 3 runs (5 atoms, 3 bands): from 5 s (87 irreducible k-points) to 5 s (525 irreducible k-points) on 4 vCPUs (AMD EPYC), summing to 15 s.", "Together these used 11 vCPU-minutes."]}}